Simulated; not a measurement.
{"formula": "SrAg2SiSe2S2", "space_group": "C2", "property": "Pockels effect", "method": {"name": "r²SCAN perturbation theory for χ⁽²⁾, the Raman tensors, the Born charges and the vibrations at Γ, in a clamped cell at 0 K and at low optical frequency", "program": "The DFT code, with our own scripts for combining those by Veithen, Gonze and Ghosez's formula", "known_error": "In our tests on three crystals whose gaps in r²SCAN are under 1.5 eV, CdSe's r was 0.9 times the measured one, GaAs's 1.4 times, and CuCl's had the wrong sign."}, "notes": ["r is in Voigt's notation, with x along a, y along b and z normal to both. Symmetry gives the entries that aren't listed, and all change sign in the inverted crystal.", "Each largest value is over all polarisations of the light and directions of the field. The field's sense, which isn't given, is the one that makes r positive, and its parts' signs follow that.", "A field E changes the refractive index n by −n³rE/2.", "The electrons' and the ions' parts are given for the six largest entries only.", "The remaining notes are on the crystal's structure and ground state.", "r²SCAN puts Cu's and Ag's filled d levels too high, so such a compound's gap is typically 0.6 to 1.1 eV too narrow, and can close."], "structure": {"cell": {"a": 10.352, "b": 6.9, "c": 7.039, "beta": 131.32}, "sites": [["Ag", "4c", 0.1958, 0, 0.6815], ["Sr", "2a", 0, 1.0045, 0], ["Si", "2b", 0, 0.4922, 0.5], ["Se", "4c", 0.1583, 0.6876, 0.849], ["S", "4c", 0.1621, 0.3183, 0.4833]], "relaxed_in": "r²SCAN", "starting_structure": "a calculated one from the Open Quantum Materials Database"}, "values": {"largest_r_pm_per_V": 3.23, "largest_n3r_pm_per_V": 49.6, "largest_n3r_over_the_permittivity_along_the_field_pm_per_V": 3.34, "of_the_largest_r": {"light_polarised": "at θ = 53° from z and φ = 62° from x", "field": "at θ = 33° from z and φ = 179° from x", "electrons_part_pm_per_V": 0.42, "ions_part_pm_per_V": 2.81, "clamped_permittivity_along_the_field": 17.1, "vibrations_that_give_most": [{"frequency_cm-1": 75, "part_pm_per_V": 1.66, "kinetic_energy": "53% on Sr, 21% on Se and 16% on Ag"}, {"frequency_cm-1": 50, "part_pm_per_V": 0.62, "kinetic_energy": "52% on Ag, 17% on S, 15% on Sr and 13% on Se"}]}, "of_the_largest_n3r_over_the_permittivity": {"light_polarised": "at θ = 79° from z and φ = 48° from x", "field": "at θ = 84° from z and φ = −154° from x", "refractive_index": 2.47, "r_pm_per_V": 2.66, "electrons_part_pm_per_V": 0.87, "ions_part_pm_per_V": 1.79, "clamped_permittivity_along_the_field": 12.0, "vibrations_that_give_most": [{"frequency_cm-1": 75, "part_pm_per_V": 0.59, "kinetic_energy": "53% on Sr, 21% on Se and 16% on Ag"}, {"frequency_cm-1": 46, "part_pm_per_V": 0.38, "kinetic_energy": "50% on Ag, 28% on Se and 19% on Sr"}]}, "r_pm_per_V": {"r43": -2.72, "r32": -2.45, "r12": 2.04, "r61": 2.03, "r41": 0.8, "r63": -0.76, "r22": 0.74, "r52": 0.4}, "electrons_parts_pm_per_V": {"r43": -0.33, "r32": -0.35, "r12": 0.67, "r61": 0.56, "r41": 0.2, "r63": 0.16}, "ions_parts_pm_per_V": {"r43": -2.39, "r32": -2.09, "r12": 1.36, "r61": 1.47, "r41": 0.6, "r63": -0.91}, "refractive_indices_for_light_polarised": {"at θ = 60° from z and φ = 0° from x": 2.343, "at θ = 30° from z and φ = 180° from x": 2.51, "along b": 2.589}}, "ground_state": {"method": "r²SCAN", "program": "dft", "energy_above_hull_meV_per_atom": 22, "magnetic_order": "none"}, "notes_on_the_results": {"notes": ["The electrons' response keeps r²SCAN's own gap, which is about 0.9 eV on its k-mesh, though a mesh can miss the band edges. The cell is clamped, as above its acoustic resonances, so the part that a piezoelectric strain adds is left out.", "The product n³r is largest for about the same light and field as r."]}, "run_times": {"this_property": ["r²SCAN DFPT Raman tensors and χ⁽²⁾ with their ground state (8 atoms, 4×4×4 k-mesh, 294-point k-mesh for the density and further k-points of its own for the field's response): 4.5 min on 16 vCPUs (AMD EPYC).", "r²SCAN DFPT Γ-point phonons, permittivity and Born charges with their ground state (8 atoms, 5×5×5 k-mesh, further k-points of its own for the field's response): 58 s on 16 vCPUs (AMD EPYC).", "Together these used 87 vCPU-minutes."]}}